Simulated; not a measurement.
{"formula": "Y2Cu2Se", "space_group": "R-3m", "property": "orbital make-up of the electronic states", "method": {"name": "r²SCAN, with Löwdin's projections of the states", "program": "our DFT code", "known_error": "In our tests on 61 crystals, our DFT code and VASP agreed within 0.05 eV on a centre and 1 point on a share nine times in ten, but another choice of orbitals often changes a share by 10 to 60% of itself, and typically moves a centre by 0.1 eV, or by 0.3 for an early metal's d and 0.7 for a metal's p."}, "notes": ["Our DFT code projects the states on free atoms' orbitals, made orthogonal by Löwdin's method, and our own script averages over energy, so counts and shares are approximate.", "A shell's centre is the mean energy of the middle 80% of its filled states, over all its element's atoms, and its marks are the means around their 10% and 90% points. Its count includes its share of the bonds, so a formally empty shell has one too.", "Energies are from the Fermi level, and states are counted down to −12 eV, or −17 for Y 4d and Se 4p. A shell may have gaps between its marks, so its centre is a mean and needn't be a level. Weight in a distant band can pull a mark far out, and the centre too.", "Densities of states are of both spins, and are converged to about 5%, except beside narrow peaks and in dips. Those at the Fermi level are averaged over about 0.1 eV, so beside a steep edge they take in its tail.", "The rest of the states lies in shells that aren't named, such as most elements' outer s, or in no orbital, as between the atoms. Most metals' empty p shells aren't projected on, so their neighbours' counts and shares take in part of that weight.", "The d shell of Y is wide enough to take in part of the neighbours' states, so its weight in the filled states and at the Fermi level can be too high.", "These states are calculated without spin–orbit coupling, which would split Se 4p."], "structure": {"cell": {"a": 4.045, "c": 22.345}, "sites": [["Y", "6c", 0, 0, 0.4154], ["Cu", "6c", 0, 0, 0.1693], ["Se", "3a", 0, 0, 0]], "relaxed_in": "r²SCAN", "starting_structure": "a calculated one from the Alexandria database"}, "values": {"filled_shells": {"Y 4d": {"electrons_per_atom": 2.1, "centre_eV": -2.81, "lower_mark_eV": -6.7, "upper_mark_eV": -0.2}, "Cu 3d": {"electrons_per_atom": 9.7, "centre_eV": -3.42, "lower_mark_eV": -4.3, "upper_mark_eV": -2.4}, "Se 4p": {"electrons_per_atom": 4.7, "centre_eV": -4.46, "lower_mark_eV": -5.5, "upper_mark_eV": -3.2}}, "states_at_the_fermi_level_per_eV_per_atom": 0.56, "mean_states_per_eV_per_atom_in_ranges_from_the_fermi_level": {"−1.5 to 0 eV": 0.41, "−0.3 to 0 eV": 0.57, "0 to 0.3 eV": 0.69, "0 to 1.5 eV": 0.62}, "shares_at_the_fermi_level_percent": {"Y 4d": 62, "Cu 3d": 7, "Se 4p": 3, "the rest": 28}, "states_at_the_fermi_level_per_eV_per_atom_of_its_element": {"Y 4d": 0.86, "Cu 3d": 0.1, "Se 4p": 0.078}}, "ground_state": {"method": "r²SCAN", "program": "our DFT code", "energy_above_hull_meV_per_atom": 18, "magnetic_order": "none"}, "notes_on_the_results": {"notes": ["Within 1.5 eV of the Fermi level the density of states, per eV and atom and averaged over about 0.1 eV, is highest (1.12) at +0.50 eV. It stays above half of that from +0.03 to +0.88 eV. Within 1.5 eV of the Fermi level it is lowest (0.24) at −1.45 eV."]}, "run_times": {"this_property": ["Our DFT code, r²SCAN single point with density of states (5 atoms, 10×10×10 k-mesh, 19×19×19 k-mesh for the density of states): 18 s on 16 vCPUs (AMD EPYC)."]}}